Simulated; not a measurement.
{"formula": "Ag5(PO4)Se", "space_group": "P4/nmm", "property": "large polarons", "method": {"name": "r²SCAN, by Fröhlich's model and Feynman's solution of it, from the band masses, the Born charges and the vibrations at Γ", "program": "dft", "known_error": "In our tests on six simple semiconductors and halides, the electrons' coupling lay within 20% of the value that follows from measurements in five (listed by Devreese, arXiv:cond-mat/0004497) and was half of it in CuCl (whose measured phonon we took from memory), and holes, edges of d or f bands and compounds of Pb, Bi or Po weren't tested."}, "notes": ["Spin–orbit coupling is left out. Where an edge is made of the levels of Se, other than s levels, it can change that carrier's mass severalfold, and the other values change with the mass.", "Masses are in electron masses, at the polar phonons' energy from each band edge, and α is the Fröhlich coupling. The model leaves out short-range forces, which can trap a carrier whatever its α.", "The remaining notes are on the crystal's structure and ground state.", "r²SCAN puts Cu's and Ag's filled d levels too high, so such a compound's gap is typically 0.8 to 1.5 eV too narrow, and can close."], "caution": "Some of these results are doubtful; see the notes after them.", "structure": {"origin_choice": 2, "cell": {"a": 6.872, "c": 7.29}, "sites": [["Ag", "2c", 0.25, 0.25, 0.0308], ["Ag", "8j", 0.032, 0.032, 0.3053], ["P", "2a", 0.75, 0.25, 0], ["O", "8i", 0.25, 0.5656, 0.8775], ["Se", "2c", 0.25, 0.25, 0.5082]], "relaxed_in": "r²SCAN", "starting_structure": "a calculated one from the Materials Project"}, "values": {"electron_frohlich_coupling": 1.2, "electron_polaron_binding_meV": 29, "electron_polaron_mass_m_e": 0.35, "hole_frohlich_coupling": 2.13, "hole_polaron_binding_meV": 52, "hole_polaron_mass_m_e": 1.1, "mean_longitudinal_polar_phonon_meV": 24}, "ground_state": {"method": "r²SCAN", "program": "dft", "energy_above_hull_meV_per_atom": 0, "magnetic_order": "none"}, "notes_on_the_results": {"notes": ["ε∞ is 6.21 and ε₀ is 13.5, and 1/ε∞ − 1/ε₀, as a mean over directions, is 0.0867. The longitudinal polar modes that screen most lie between 8 and 69 meV. One mean stands for them only roughly.", "Electrons, at Γ: the conductivity mass is 0.28, and α uses ⟨√m⟩² = 0.28. Summed over the polar modes, α is 1.20, and with a mean phonon of 24 meV the length √(ħ/2mω) is 24.0 Å. The polaron is bound by 28.8 meV, and its mass is 0.35.", "Holes, at M: the conductivity mass is 0.70, and α uses ⟨√m⟩² = 0.89, over 2 bands. Summed over the polar modes, α is 2.13, and with a mean phonon of 24 meV the length √(ħ/2mω) is 13.4 Å. The polaron is bound by 52.1 meV, and its mass is 1.1. With the band's anisotropy, the coupling is taken to add to the polaron's mass as α = 2.44 would in a round band. The bands' mixing, which is left out, would make the polaron heavier. By direction and band, the masses run from about 0.29 to 3.4 or more, so one mass stands for them only roughly.", "With so narrow a calculated gap, ε∞ and a light band's mass can be far off, and the polarons' values with them."]}, "run_times": {"this_property": ["r²SCAN DFPT Γ-point phonons, permittivity and Born charges with their ground state (22 atoms, 5×5×5 k-mesh, 8×8×8 k-mesh for the density and further k-points of its own for the field's response): 18 s on one H100 GPU.", "r²SCAN single point with band energies, 2 runs (22 atoms, 108 k-points, bands at 49 k-points): 15 s each on 16 vCPUs (AMD EPYC).", "Together these used 8.0 vCPU-minutes and 18 s of an H100."]}}